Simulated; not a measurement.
{"formula": "Ca2Pd2Si", "space_group": "C2/c", "property": "relaxed structure and formation energy", "method": {"name": "r²SCAN", "program": "dft", "known_error": "On alloys and other crystals with few anions or none in our tests, it missed measured formation enthalpies by 0.05 eV per atom and volumes by 1.5% on average. Its competing phases and elements may have used any of our builds. Put on one zero, their energies agreed within 0.13 meV per atom in nine of ten, but about one magnetic run in fifty ended in another state."}, "notes": ["A learned potential took the relaxation's first steps, and DFT finished it. No distortion of lower symmetry was looked for, except any that an order of spins or orbitals brings, so the crystal may be unstable against one.", "The hull is built from a list of measured and predicted phases of these elements, in the same method. Most of those were relaxed by a learned potential and then loosely by DFT, which in a few left the potential's cell as it was.", "In our tests the cohesive energies of 22 transition metals missed by 0.4 eV per atom on average, and a compound carries its elements' errors in proportion.", "The states at the Fermi level are averaged over about 0.1 eV.", "The formation energy is relative to fcc Ca, fcc Pd (ferromagnetic in r²SCAN, unlike the real metal; the moments lower that metal by about 10 meV per Pd atom) and diamond Si."], "values": {"formation_energy_eV_per_atom": -0.8, "energy_above_hull_meV_per_atom": 29, "cohesive_energy_eV_per_atom": 4.21, "band_gap_eV": 0.0, "states_at_fermi_level_per_eV_per_atom": 0.5, "unenhanced_sommerfeld_coefficient_mJ_per_K2_per_mol_of_atoms": 1.18, "density_g_per_cm3": 5.12, "volume_Å3_per_atom": 20.82, "magnetic_order": "none", "dimensions_of_bonding": 3, "is_polar": false, "nearest_neighbours_Å": {"Pd–Si": 2.46, "Ca–Pd": 3.03}, "neighbours": {"Ca": "6 Pd at 3.03 to 3.10 Å, 4 Si at 3.28 to 3.50 Å and 5 Ca at 3.56 to 3.68 Å", "Pd": "2 Si at 2.46 and 2.48 Å (111° apart), 2 Pd at 2.79 and 2.82 Å and 6 Ca at 3.03 to 3.10 Å", "Si": "4 Pd (2 at 2.46 and 2 at 2.48 Å) and 8 Ca at 3.28 to 3.50 Å [distorted icosahedron]"}, "lowest_mixture_of_other_formulas": [{"formula": "Ca4Pd4Si3", "space_group": "C2/c", "share_of_atoms": 0.367, "formation_energy_eV_per_atom": -0.845, "structure_is_from": "the Materials Project"}, {"formula": "Ca10Pd7Si3", "space_group": "P6_3/mcm", "share_of_atoms": 0.333, "formation_energy_eV_per_atom": -0.73, "structure_is_by_analogy": true}, {"formula": "Ca2Pd3Si", "space_group": "R-3m", "share_of_atoms": 0.3, "formation_energy_eV_per_atom": -0.824, "structure_is_by_analogy": true}], "energy_above_that_mixture_meV_per_atom": 0}, "structure": {"cell": {"a": 9.682, "b": 5.664, "c": 7.751, "beta": 101.62}, "sites": [["Ca", "8f", 0.1525, 0.1261, 0.1529], ["Pd", "8f", 0.1225, 0.3702, 0.5021], ["Si", "4e", 0, 0.6117, 0.25]], "relaxed_in": "r²SCAN", "before_relaxation": {"source": "a calculated one from the Alexandria database", "space_group": "C2/c", "cell": {"a": 9.783, "b": 5.725, "c": 7.715, "beta": 101.7}, "sites": [["Ca", "8f", 0.1519, 0.126, 0.1526], ["Pd", "8f", 0.1231, 0.3706, 0.5013], ["Si", "4e", 0, 0.6191, 0.25]]}}, "notes_on_the_results": {"notes": ["The crystal lies 29 meV per atom above another structure of this formula, one built by analogy with a form of Ca₂Pd₂Ge, in space group Fdd2. That structure has a formation energy of −0.829 eV per atom and 21.0 Å³ per atom, and is listed with 10 atoms in its primitive cell. On its own mesh of k-points, that structure's gap is zero in r²SCAN.", "No lower state came from starting with parallel spins."]}, "run_times": {"relaxation_and_ground_state": ["The learned potential PET-MAD, first guess at the structure, which DFT may not use (10 atoms): 13 s on 4 vCPUs (AMD EPYC).", "r²SCAN single point, 2 runs (10 atoms): 12 s (48 k-points, spin-polarised) and 17 s (192 k-points, light settings) on 4 vCPUs (AMD EPYC).", "r²SCAN single point, 3 runs (10 atoms): from 7 s to 11 s (both of those: 192 k-points, spin-polarised, light settings) on 16 vCPUs (AMD EPYC), summing to 28 s.", "r²SCAN relaxation, 2 runs (10 atoms): 10 s (192 k-points, 6 steps) and 18 s (450 k-points, 4 steps) on 16 vCPUs (AMD EPYC).", "r²SCAN single point with band energies (10 atoms, 240 k-points, bands at 297 k-points): 10 s on 16 vCPUs (AMD EPYC).", "Together these used 20 vCPU-minutes."]}}